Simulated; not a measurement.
{"formula": "Mg3Au4Al7", "space_group": "C2/m", "property": "optical response and colour of a metal", "method": {"name": "r²SCAN", "program": "dft", "known_error": "In our tests on 21 metals, its reflectance near 633 nm missed the measured one by 4 percentage points in the median, but by 19 to 28 in copper, TiN and AuAl₂, and in an earlier test by 38 in VN."}, "notes": ["The spectrum is that of independent particles, without local fields or spin–orbit coupling. The free electrons' damping isn't calculated, but taken as 0.1 eV. The transitions between bands are smeared by 0.1 eV, and their lifetimes, which would smooth peaks and dips, are left out.", "A reflectance is a flat surface's at normal incidence, and the colour is that of its mirror reflection in daylight. They and ε are means over polarisations. The film is free-standing and has that mean ε, and the sunlight is AM1.5G. The sphere is far smaller than the wavelength, and a value for a range is a mean over photon energy. The dip is the lowest clear local minimum from 390 to 750 nm, and its place is only rough.", "r²SCAN puts the filled d bands of Au too high, so any transitions from them begin too low, in a true metal by some tenths of an eV.", "The lowest plasmon is taken as the first energy at which ε₁ rises through zero with an ε₂ under 2, or under 5 if that zero is sharp. The strongest peak of energy loss can lie far higher. Over 8 eV ε₁ often grazes zero, so the plasmon can be many eV wide, and another zero could have counted. Its energy hasn't been tested against measurement."], "values": {"unscreened_plasma_energy_of_free_electrons_eV": 5.62, "least_unscreened_plasma_energy_over_polarisations_eV": 4.83, "polarisation_of_plasmon_and_onset": "in the direction in which the crystal conducts best", "lowest_plasmon_eV": 14.65, "interband_onset_eV": null, "reflectance_percent": {"450 nm": 71, "550 nm": 68, "633 nm": 68, "650 nm": 68}, "permittivity_at_633_nm": {"ε1": -13, "ε2": 24}, "dip_in_reflectance": {"wavelength_nm": 600, "reflectance_percent": 67}, "interband_ε2": {"0.5 eV": 87, "0.75 eV": 68, "1 eV": 60, "1.25 eV": 45, "1.5 eV": 33, "2 eV": 23, "3 eV": 13, "5 eV": 3.5}, "plasmonic_quality_−ε1/ε2_at_633_nm": 0.54, "colour_CIELAB": {"L*": 86, "a*": 0, "b*": -2, "C*": 2}, "sunlight_absorbed_by_an_opaque_piece_percent": 27, "daylight_through_a_10_nm_film_percent": 16, "width_of_hyperbolic_range_eV": 0.0, "absorption_of_a_small_sphere_in_water_um2_per_um3": {"400 to 700 nm": 11, "700 to 1350 nm": 3.1}, "mean_interband_ε2_from_800_to_2500_nm": 57}, "structure": {"cell": {"a": 14.834, "b": 4.124, "c": 9.746, "beta": 123.13}, "sites": [["Mg", "2a", 0, 0, 0], ["Mg", "4i", 0.3102, 0, 0.3046], ["Au", "4i", 0.1121, 0, 0.8233], ["Au", "4i", 0.3348, 0, 0.7405], ["Al", "2c", 0, 0, 0.5], ["Al", "4i", 0.1654, 0, 0.4322], ["Al", "4i", 0.3227, 0, 0.988], ["Al", "4i", 0.4843, 0, 0.6813]], "relaxed_in": "r²SCAN", "starting_structure": "a calculated one from the Alexandria database"}, "ground_state": {"method": "r²SCAN", "program": "dft", "energy_above_hull_meV_per_atom": 77, "magnetic_order": "none"}, "notes_on_the_results": {"notes": ["The free electrons' plasma energy is 5.62 eV (6.4 along b, 5.5 at 51° from a and 4.8 at 18° from c). The plasmon is given for light polarised in the direction in which the crystal conducts best. With the transitions between bands, the lowest plasmon lies at 14.65 eV, where that polarisation's ε₁ rises through zero and ε₂, with the free electrons' part, is 0.87.", "For light polarised in the direction in which the crystal conducts best, the ε₂ of the transitions between bands is already over 1 at 0.3 eV, the lowest energy that is looked at, so no onset is given. A clear window, in which it stays under 1 just above the plasmon, is looked for only where the plasmon lies under 5 eV.", "At 633 nm, by axis, ε is −24 + 25i at 14° from a, −8.1 + 28i at 19° from c and −6.9 + 19i along b. Depending on the polarisation, the reflectance runs from 61 to 77%, a contrast of 16 points.", "The absorption of a small sphere of it in water has no strong, clear peak between 0.5 and 5 eV, but rises to 135 μm² per μm³ by 5 eV. The sphere's plasmon needs ε₁ near −3.5 and a small ε₂."]}, "run_times": {"this_property": ["r²SCAN single point with independent-particle optics (14 atoms, 288 k-points, 140 bands, k·p interpolation between the k-points): 74 s on 16 vCPUs (AMD EPYC)."]}}